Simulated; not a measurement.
{"formula": "C6H4BO2Br", "space_group": "C2/c", "property": "band gap under pressure", "method": {"name": "r²SCAN+rVV10, from cells of slightly less and more volume with the shape and atoms relaxed, at 0 K", "program": "dft", "known_error": "In our tests of r²SCAN on nine mostly stiff crystals without moments, the gap's dE/d ln V was on average 1.0 eV from the measured one and its dE/dP 7 meV per GPa, though a soft crystal's error per GPa can be many times that."}, "notes": ["Its molecules, chains or layers are only weakly bound to one another, so the modulus, and any slope per GPa, is rough.", "The remaining notes are on the crystal's structure and ground state.", "In a crystal of molecules, the gap in r²SCAN+rVV10 was typically 35 to 45% narrower than by G₀W₀ in our tests."], "structure": {"cell": {"a": 10.611, "b": 9.956, "c": 7.048, "beta": 120.48}, "sites": [["C", "8f", 0.0704, 0.0115, 0.2665], ["C", "8f", 0.0703, 0.2252, 0.7655], ["C", "8f", 0.1443, 0.1055, 0.7826], ["H", "8f", 0.1252, 0.3192, 0.7775], ["H", "8f", 0.2534, 0.1048, 0.8063], ["B", "4e", 0, 0.2185, 0.25], ["O", "8f", 0.1167, 0.1425, 0.2781], ["Br", "4e", 0, 0.4093, 0.25]], "relaxed_in": "r²SCAN+rVV10", "starting_structure": "a measured one from the Crystallography Open Database"}, "values": {"gap_slope_with_pressure_meV_per_GPa": -227, "gap_slope_with_log_volume_eV": 2.44, "least_direct_gap_slope_with_log_volume_eV": 2.45, "hydrostatic_bulk_modulus_GPa": 10.7}, "ground_state": {"method": "r²SCAN+rVV10", "program": "dft", "energy_above_hull_meV_per_atom": 245, "band_gap_eV": 3.81, "magnetic_order": "none"}, "notes_on_the_results": {"notes": ["With 2% less and more volume (steps of 0.02 in ln V), and the shape and atoms relaxed, the pressure changes by +0.23 and −0.20 GPa, which is a bulk modulus of 10.7 GPa. Each 1% of volume changes a by 0.35%, b by 0.19% and c by 0.34%, and the angles too.", "The r²SCAN+rVV10 gap changes by −50 meV when squeezed and by +48 meV when stretched, so dE/d ln V is 2.44 eV and dE/dP is −227.2 meV per GPa.", "The least direct gap changes by −50 meV when squeezed and by +48 meV when stretched, so its dE/d ln V is 2.45 eV and its dE/dP is −228.2 meV per GPa.", "The remaining notes are on the crystal's structure and ground state.", "Its volume ends 5% smaller than in the measured structure from which it began. The calculation leaves out thermal and zero-point expansion."]}, "run_times": {"this_property": ["r²SCAN+rVV10 relaxation in a fixed cell, 9 runs (28 atoms, 120 k-points): from 11 s (1 step) to 36 s (6 steps) on 16 vCPUs, summing to 3.1 min.", "r²SCAN+rVV10 single point with band energies, 3 runs (28 atoms, 36 k-points): from 7 s (bands at 50 k-points) to 9 s (bands at 48 k-points) on 16 vCPUs (Intel Xeon), summing to 25 s.", "Together these used 56 vCPU-minutes."]}}